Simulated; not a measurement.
{"formula": "Ca6EuO(PO4)4", "space_group": "R-3m", "property": "band gap", "method": {"name": "HSE06, without phonons or spin–orbit coupling", "program": "our DFT code", "known_error": "In our tests on three rock-salt chalcogenides of divalent europium, HSE06's gap was 1 to 1.5 eV narrower than the measured one, and we have no test on its other compounds."}, "notes": ["The least direct gap is taken within one spin.", "With divalent europium this gap depends on the code: VASP's is usually about 0.3 eV narrower than our DFT code's.", "HSE06's band edges were sought on its k-mesh, at points where the ground state's bands lie at or near their edges, and where its own levels pointed to a narrower gap. So a place that symmetry doesn't fix is usually taken from those bands, and is only rough.", "HSE06 with spin–orbit coupling isn't set up here for magnets.", "Coordinates of k are in the reciprocal axes of the conventional cell.", "The remaining notes are on the crystal's structure and ground state.", "r²SCAN can make the volume of a compound of divalent Eu 5% too small.", "r²SCAN puts europium's filled 4f states too high, so the real gap may be much wider than r²SCAN's.", "r²SCAN can choose the wrong magnetic order, or give one to a crystal that really has none."], "caution": "The crystal's structure or ground state is in some doubt; see the notes after the results.", "structure": {"cell": {"a": 7.045, "c": 24.989}, "sites": [["Ca", "18h", 0.1556, 0.8444, 0.4358], ["Eu", "3a", 0, 0, 0], ["P", "6c", 0, 0, 0.1321], ["P", "6c", 0, 0, 0.3178], ["O", "3b", 0, 0, 0.5], ["O", "6c", 0, 0, 0.1941], ["O", "6c", 0, 0, 0.3799], ["O", "18h", 0.1186, 0.8814, 0.7039], ["O", "18h", 0.1191, 0.8809, 0.1131]], "relaxed_in": "r²SCAN", "starting_structure": "a guess, made by putting other elements into another crystal's structure, and relaxing or resizing it with learned potentials"}, "values": {"band_gap_eV": 3.9, "gap_type": "indirect", "valence_top_at": "near k = (0.32, 0.35, 0.5)", "conduction_bottom_at": "Γ", "least_direct_gap_eV": 3.94, "least_direct_gap_at": "Γ", "band_gap_with_spin_orbit_eV": null}, "ground_state": {"method": "r²SCAN", "program": "our DFT code", "energy_above_hull_meV_per_atom": 5, "band_gap_eV": 1.56, "magnetic_order": "ferromagnetic", "kind_of_order_is_decided_in_this_method": false}, "notes_on_the_results": {"notes": ["Both edges belong to the majority spin.", "The remaining notes are on the crystal's structure and ground state.", "The magnetic order is undecided, since the lowest states are too close to rank with confidence. The spins lie 7.0 Å or more apart and hardly couple, so they would be paramagnetic at all but the lowest temperatures.", "The gap depends on the order: in r²SCAN and on the same k-points, another state, with opposed spins and no net moment, has a gap that is 0.06 eV wider."]}, "run_times": {"this_property": ["Our DFT code, HSE06 single point with band energies (28 atoms, 25 k-points, bands at 4 k-points, spin-polarised): 1.9 min on 16 vCPUs (Intel Xeon)."]}}